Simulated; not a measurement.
{"formula": "Ba3InAlGe2", "space_group": "Imm2", "property": "Bader charges", "method": {"name": "r²SCAN, with Bader's analysis of the density", "program": "our DFT code", "known_error": "In our tests on over 100 crystals, our DFT code's and VASP's mean charges of an element differed by 0.01 e in the median, and by about 0.3 e at most, in perchlorates, where our DFT code's match a calculation with all the electrons."}, "notes": ["Sites are numbered by element in the order of the structure's list, and are given only where an element's atoms differ by 0.05 e or more.", "A Bader charge is not an oxidation state: in a salt it's usually smaller, and in an alloy it also counts how the atoms share the space.", "Our own script averages the atoms' charges, and gives any maximum of the density on a bond between two like atoms of a non-metal or metalloid to those atoms.", "Electrons between the atoms, as in an electride, count as an atom's unless the density has a maximum there."], "structure": {"cell": {"a": 4.43, "b": 5.176, "c": 20.357}, "sites": [["Ba", "2a", 0, 0, 0], ["Ba", "2a", 0, 0, 0.369], ["Ba", "2b", 0, 0.5, 0.6824], ["In", "2b", 0, 0.5, 0.2474], ["Al", "2b", 0, 0.5, 0.1158], ["Ge", "2a", 0, 0, 0.5485], ["Ge", "2a", 0, 0, 0.8256]], "relaxed_in": "r²SCAN", "starting_structure": "a calculated one from the Open Quantum Materials Database"}, "values": {"mean_charges_e": {"Ba": 1.18, "In": -0.74, "Al": 0.62, "Ge": -1.71}, "charges_of_unlike_sites_e": {"Ge1": -2.05, "Ge2": -1.38}, "mean_basin_volumes_Å3": {"Ba": 31.7, "In": 33.8, "Al": 20.5, "Ge": 42.0}}, "ground_state": {"method": "r²SCAN", "program": "our DFT code", "energy_above_hull_meV_per_atom": 17, "magnetic_order": "none"}, "run_times": {"this_property": ["Our DFT code, r²SCAN single point with Bader charges (7 atoms, 400 k-points): 46 s on 4 vCPUs (AMD EPYC)."]}}